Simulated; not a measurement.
{"material": "amorphous SiO₂/largely crystalline HfO₂ with an oxide layer of 75% Nb and 25% Ba", "family": "dipole layers between amorphous silica and largely crystalline hafnia", "design": {"dopant": "Nb", "codopant": "Ba", "share": 25}, "added_cations_1e14_per_cm2": {"Ba": 1.81, "Nb": 5.44}, "method": "Learned potentials made this structure. NEP89 quenched the two films, and PET-MAD relaxed them, and then, with every mass set to 25 u, melted the middle of the stack at 5000 K, held it at 3200 K for 4.5 ps, cooled it to 1400 K in 9 ps and then to 100 K, and relaxed it. r²SCAN at 500 eV (PAW, Γ point, dipole correction) then relaxed it for up to 12 steps, towards 0.12 eV/Å. Atoms tagged 0 stayed where the potentials put them, and those tagged 2 moved as one body. The undoped stacks' and crystalline oxides' values were calculated beforehand in the DFT code, with the same PAW files. A threshold shift is the vacuum step of a blank, which is the same stack with a layer of HfO₂, less this stack's.", "check_against_measurements": "This method missed its check: for six elements, differences between mean shifts were 0.32 V off, where 0.25 was allowed and predicting no change gives 0.44. That supports a large change's direction, and not its size. The other quantities are unchecked. No measured shift was compared for Ba. No measured shift was compared for Nb.", "limits": "There is no silicon channel, gate metal or fixed charge, and the layer was put at the interface by hand. The potentials have no explicit long-range electrostatics. PET-MAD's energies favour large dipoles more than r²SCAN's do, so it probably exaggerates differences between layers. The slab's free faces can set its gap. The melt's height is fixed by an assumed volume for each oxide, which the added thickness mostly repeats.", "note": "This is one small glass. Its step scatters from glass to glass by 0.6 to 1.2 V, depending on the layer, so only the mean of many is a prediction. A state's shares are as the DFT code divides it among the atoms, and another division would give other shares.", "zero_of_the_shifts": "The blank only adds HfO₂ to HfO₂, which should shift nothing, yet its vacuum step lies 0.26 ± 0.05 V from that of the stack with no layer, for an unknown cause. So the zero of these shifts is unsure by about that much, and those from the blank were mostly more negative than the measured ones.", "threshold_shift_of_all_cells_V": {"mean": -0.672, "standard_error": 0.066, "cells": 127, "mean_from_the_stack_with_no_layer": -0.406}, "r2SCAN": {"vacuum_step_hafnia_less_silica_eV": -0.499, "slab_gap_eV": 2.801, "highest_filled_state_shares": {"Si": 0.0, "O": 0.94, "Hf": 0.06, "Ba": 0.0, "Nb": 0.0}, "lowest_empty_state_shares": {"Si": 0.01, "O": 0.29, "Hf": 0.01, "Ba": 0.0, "Nb": 0.68}, "threshold_shift_V": -1.106, "largest_force_left_eV_per_angstrom": 0.077, "dopants": {"Ba": {"effective_coordination_number": 5.1, "oxygen_bond_angstrom": 2.677, "share_of_its_oxygens_on_Si": 0.45, "share_of_its_oxygens_on_Hf": 0.18}, "Nb": {"effective_coordination_number": 4.45, "oxygen_bond_angstrom": 1.917, "share_of_its_oxygens_on_Si": 0.29, "share_of_its_oxygens_on_Hf": 0.38}}, "Si_O_Si_bridges": 43, "oxygens_on_one_Si": 10, "O_O_bonds": 0}, "structure_from_the_learned_potentials": {"cell_angstrom": [10.5, 10.5, 30.0], "elements": "Si Si O O Si O O Si O Si Si Si O O O O Si Si O O O O Si O O O O O Si O Si O O O O O Si O Si O Si O O O O O O O O O Si O Si Si Si Si O Si O O O O O Si Si O O O O O O Si O Hf O Hf O O O O O O O O O Hf O Hf Hf O O O O O O Hf Hf O Hf Hf O O O O O O Hf Hf O Hf Hf Hf O O Hf O Hf O O Hf O Hf O O Hf Hf O Hf O O O O O O Hf O O O O Hf O Hf O O O O O Ba O Nb O O O O O Nb O Nb O Nb O O O Nb Ba O O O Nb", "tags": "0110000100011010001011010101101001010110101110000001011100011110110101012221211111212112122112121111211222211121222122222222121122211122112211111111111111111111111111111", "positions_angstrom": [[4.136, 7.156, 6.429], [5.422, 10.299, 12.812], [7.712, 2.591, 11.257], [8.192, 3.64, 8.747], [0.783, 10.255, 6.081], [3.46, 0.611, 9.113], [5.888, 6.121, 8.647], [3.626, 5.887, 12.465], [10.328, 5.417, 8.025], [1.398, 2.364, 6.574], [1.23, 7.497, 6.0], [5.912, 7.568, 11.814], [5.611, 0.928, 11.672], [1.045, 3.868, 6.15], [2.767, 2.82, 10.261], [9.166, 0.664, 8.946], [3.33, 0.616, 7.505], [4.938, 7.411, 9.044], [4.996, 6.728, 12.905], [4.761, 0.127, 6.966], [6.1, 2.89, 13.368], [4.043, 9.623, 13.333], [5.347, 4.935, 7.625], [2.87, 0.753, 11.872], [4.253, 4.158, 8.534], [0.297, 9.67, 16.633], [7.31, 9.97, 7.182], [1.183, 6.345, 10.076], [8.855, 6.584, 10.927], [4.71, 5.647, 6.309], [8.648, 3.498, 10.283], [0.608, 2.029, 7.955], [0.932, 1.259, 5.445], [1.07, 0.682, 10.115], [3.703, 7.352, 7.987], [3.695, 5.194, 10.997], [5.804, 9.42, 7.25], [5.346, 3.319, 10.77], [9.358, 9.315, 17.357], [8.168, 1.87, 6.8], [10.464, 1.533, 9.339], [9.794, 10.191, 6.677], [2.133, 7.409, 20.799], [2.33, 9.412, 14.974], [2.316, 6.885, 12.394], [0.265, 6.257, 5.556], [1.03, 7.616, 7.629], [5.348, 8.243, 6.182], [2.071, 10.156, 7.099], [5.714, 8.797, 8.754], [7.937, 3.423, 7.173], [10.081, 2.77, 10.291], [8.584, 0.428, 7.424], [2.586, 1.202, 10.354], [3.985, 3.87, 10.113], [1.005, 6.152, 11.708], [6.418, 3.913, 6.997], [10.377, 4.962, 6.463], [2.784, 7.264, 5.572], [4.8, 7.549, 10.634], [10.045, 6.87, 12.032], [8.774, 4.985, 10.847], [6.817, 5.763, 19.116], [0.256, 6.779, 8.794], [6.197, 2.45, 11.804], [7.374, 7.013, 11.415], [2.973, 2.084, 6.876], [9.362, 7.3, 9.531], [0.846, 8.879, 5.229], [0.396, 5.096, 14.813], [8.918, 4.305, 6.218], [6.118, 1.991, 14.764], [3.546, 0.39, 24.706], [10.166, 7.388, 23.243], [6.032, 2.139, 22.943], [8.414, 5.636, 20.622], [6.03, 5.638, 22.95], [4.713, 7.202, 21.15], [7.421, 3.833, 20.67], [4.124, 6.59, 18.726], [4.632, 1.934, 18.914], [9.695, 8.719, 18.853], [0.781, 9.137, 22.951], [3.367, 4.791, 13.627], [0.779, 5.639, 22.956], [0.743, 7.287, 19.35], [3.88, 6.553, 15.667], [2.253, 2.139, 24.335], [5.907, 0.312, 19.59], [8.795, 3.887, 24.712], [8.756, 2.144, 22.747], [2.138, 2.702, 18.801], [4.049, 8.978, 16.765], [3.508, 2.146, 22.751], [2.583, 0.789, 17.033], [10.166, 3.888, 23.24], [3.218, 2.194, 20.565], [1.646, 7.11, 17.244], [0.632, 3.851, 19.533], [8.572, 2.016, 20.66], [6.031, 9.138, 22.948], [9.795, 0.345, 21.088], [9.891, 3.87, 21.144], [3.507, 9.136, 22.754], [3.544, 3.888, 24.709], [8.753, 5.637, 22.755], [2.252, 5.637, 24.34], [3.056, 9.343, 20.673], [8.681, 8.215, 16.419], [8.592, 9.166, 20.643], [2.252, 9.137, 24.338], [3.488, 2.63, 17.196], [8.795, 0.391, 24.702], [8.793, 7.388, 24.713], [7.501, 9.137, 24.336], [9.96, 7.41, 21.039], [10.169, 0.389, 23.234], [6.354, 3.887, 24.761], [3.503, 5.637, 22.753], [7.503, 2.139, 24.332], [3.543, 7.387, 24.708], [4.919, 0.389, 23.237], [6.356, 0.39, 24.761], [1.103, 3.887, 24.767], [3.306, 5.634, 20.636], [7.501, 5.637, 24.338], [1.868, 9.066, 18.888], [6.095, 3.769, 19.062], [1.106, 0.389, 24.761], [1.103, 7.39, 24.771], [6.353, 7.389, 24.764], [8.623, 0.258, 17.275], [7.069, 9.159, 19.115], [2.139, 0.557, 20.707], [4.915, 3.888, 23.236], [8.755, 9.134, 22.753], [4.669, 4.014, 20.786], [1.892, 5.456, 19.055], [0.781, 2.14, 22.948], [4.916, 7.386, 23.237], [7.161, 1.882, 19.011], [5.865, 7.535, 19.548], [7.418, 7.417, 20.932], [2.076, 3.9, 21.033], [9.846, 5.601, 19.087], [2.472, 4.184, 16.233], [6.058, 8.365, 14.971], [8.939, 5.685, 16.482], [7.314, 0.34, 21.01], [3.101, 5.861, 17.241], [7.557, 1.958, 15.47], [0.43, 10.272, 13.138], [4.436, 4.312, 17.864], [4.572, 9.236, 19.377], [9.892, 3.111, 16.508], [2.04, 0.261, 13.576], [4.634, 0.521, 21.152], [2.136, 9.557, 17.057], [4.85, 2.237, 15.712], [4.313, 8.339, 15.058], [1.745, 2.08, 14.202], [7.382, 3.799, 17.429], [1.077, 4.631, 12.318], [1.65, 4.068, 14.155], [8.5, 9.771, 14.408], [6.337, 9.048, 12.319], [9.683, 2.442, 18.994], [6.089, 0.445, 14.144], [8.53, 2.271, 17.242]]}, "structure_after_r2SCAN": {"cell_angstrom": [10.5, 10.5, 30.0], "elements": "Si Si O O Si O O Si O Si Si Si O O O O Si Si O O O O Si O O O O O Si O Si O O O O O Si O Si O Si O O O O O O O O O Si O Si Si Si Si O Si O O O O O Si Si O O O O O O Si O Hf O Hf O O O O O O O O O Hf O Hf Hf O O O O O O Hf Hf O Hf Hf O O O O O O Hf Hf O Hf Hf Hf O O Hf O Hf O O Hf O Hf O O Hf Hf O Hf O O O O O O Hf O O O O Hf O Hf O O O O O Ba O Nb O O O O O Nb O Nb O Nb O O O Nb Ba O O O Nb", "tags": "0110000100011010001011010101101001010110101110000001011100011110110101012221211111212112122112121111211222211121222122222222121122211122112211111111111111111111111111111", "positions_angstrom": [[4.136, 7.156, 6.429], [5.629, 10.408, 12.706], [7.796, 2.656, 11.225], [8.192, 3.64, 8.747], [0.783, 10.255, 6.081], [3.46, 0.611, 9.113], [5.888, 6.121, 8.647], [3.649, 5.983, 12.44], [10.328, 5.417, 8.025], [1.398, 2.364, 6.574], [1.23, 7.497, 6.0], [5.951, 7.633, 11.758], [5.684, 1.057, 11.579], [1.045, 3.868, 6.15], [2.822, 2.835, 10.282], [9.166, 0.664, 8.946], [3.33, 0.616, 7.505], [4.938, 7.411, 9.044], [5.023, 6.84, 12.878], [4.761, 0.127, 6.966], [6.225, 3.028, 13.303], [4.28, 9.789, 13.322], [5.347, 4.935, 7.625], [2.963, 0.752, 11.842], [4.253, 4.158, 8.534], [0.62, 9.877, 16.534], [7.31, 9.97, 7.182], [1.165, 6.346, 10.084], [8.884, 6.631, 10.907], [4.71, 5.647, 6.309], [8.729, 3.548, 10.256], [0.608, 2.029, 7.955], [0.932, 1.259, 5.445], [1.093, 0.692, 10.12], [3.703, 7.352, 7.987], [3.7, 5.247, 10.987], [5.804, 9.42, 7.25], [5.425, 3.456, 10.737], [9.679, 9.558, 17.25], [8.168, 1.87, 6.8], [10.479, 1.523, 9.34], [9.794, 10.191, 6.677], [2.512, 7.623, 20.649], [2.58, 9.443, 14.918], [2.342, 6.971, 12.349], [0.265, 6.257, 5.556], [1.03, 7.616, 7.629], [5.348, 8.243, 6.182], [2.071, 10.156, 7.099], [5.714, 8.797, 8.754], [7.937, 3.423, 7.173], [10.144, 2.794, 10.259], [8.584, 0.428, 7.424], [2.612, 1.219, 10.36], [4.009, 3.915, 10.126], [1.013, 6.204, 11.733], [6.418, 3.913, 6.997], [10.377, 4.962, 6.463], [2.784, 7.264, 5.572], [4.791, 7.576, 10.621], [10.053, 6.958, 12.021], [8.893, 5.032, 10.808], [7.214, 6.0, 18.93], [0.256, 6.779, 8.794], [6.278, 2.567, 11.749], [7.373, 6.975, 11.373], [2.973, 2.084, 6.876], [9.367, 7.342, 9.499], [0.846, 8.879, 5.229], [0.705, 5.504, 14.881], [8.918, 4.305, 6.218], [6.391, 2.088, 14.657], [3.921, 0.636, 24.552], [10.541, 7.633, 23.088], [6.407, 2.384, 22.788], [8.788, 5.884, 20.467], [6.405, 5.883, 22.795], [5.093, 7.434, 20.998], [7.794, 4.081, 20.505], [4.518, 6.76, 18.599], [4.976, 2.154, 18.767], [10.029, 8.931, 18.723], [1.156, 9.382, 22.796], [3.426, 4.89, 13.608], [1.154, 5.884, 22.801], [1.109, 7.525, 19.22], [4.188, 6.675, 15.568], [2.628, 2.384, 24.18], [6.274, 0.548, 19.434], [9.17, 4.132, 24.556], [9.131, 2.389, 22.592], [2.476, 2.892, 18.684], [4.421, 9.157, 16.642], [3.884, 2.391, 22.596], [2.941, 0.921, 16.896], [10.541, 4.134, 23.085], [3.584, 2.418, 20.441], [2.066, 7.416, 17.166], [1.003, 4.093, 19.391], [8.946, 2.257, 20.49], [6.406, 9.383, 22.793], [10.16, 0.599, 20.904], [10.26, 4.094, 20.983], [3.882, 9.382, 22.599], [3.919, 4.133, 24.554], [9.128, 5.882, 22.6], [2.627, 5.882, 24.185], [3.423, 9.577, 20.539], [8.942, 8.487, 16.323], [8.949, 9.414, 20.501], [2.627, 9.382, 24.183], [3.809, 2.773, 17.095], [9.17, 0.636, 24.546], [9.168, 7.633, 24.558], [7.876, 9.382, 24.181], [10.326, 7.644, 20.895], [10.544, 0.634, 23.079], [6.729, 4.132, 24.606], [3.878, 5.882, 22.598], [7.878, 2.384, 24.176], [3.918, 7.632, 24.553], [5.294, 0.634, 23.082], [6.731, 0.635, 24.606], [1.478, 4.132, 24.612], [3.683, 5.863, 20.504], [7.876, 5.882, 24.183], [2.166, 9.339, 18.828], [6.47, 4.001, 18.908], [1.481, 0.634, 24.606], [1.478, 7.635, 24.616], [6.728, 7.634, 24.608], [8.961, 0.508, 17.187], [7.432, 9.396, 18.966], [2.509, 0.794, 20.622], [5.29, 4.133, 23.081], [9.13, 9.38, 22.598], [5.049, 4.252, 20.613], [2.259, 5.676, 18.9], [1.156, 2.385, 22.793], [5.291, 7.631, 23.082], [7.513, 2.132, 18.868], [6.236, 7.764, 19.4], [7.779, 7.654, 20.778], [2.449, 4.142, 20.891], [10.216, 5.838, 18.932], [2.722, 4.339, 16.19], [6.35, 8.468, 14.769], [9.133, 5.974, 16.373], [7.678, 0.587, 20.855], [3.453, 6.021, 17.157], [7.845, 2.094, 15.32], [0.618, 10.423, 13.182], [4.8, 4.5, 17.672], [4.927, 9.461, 19.234], [10.231, 3.259, 16.123], [2.239, 0.393, 13.612], [5.01, 0.764, 20.994], [2.459, 9.684, 16.965], [5.156, 2.288, 15.644], [4.604, 8.468, 14.961], [1.987, 2.189, 14.222], [7.747, 4.001, 17.245], [1.078, 4.723, 12.408], [1.748, 4.234, 14.28], [8.773, 9.925, 14.279], [6.442, 9.134, 12.11], [10.029, 2.744, 18.772], [6.415, 0.569, 13.965], [8.913, 2.499, 17.035]]}, "run_times": ["melt and quench of 2 cells with the learned potential PET-MAD, 64 runs (169 atoms): 2,236 to 5,344 s each on 4 vCPUs (AMD EPYC, Intel Xeon).", "r²SCAN relaxation, 127 runs (169 atoms): 127 to 1,087 s each on 16 vCPUs (AMD EPYC, Intel Xeon).", "HSE06 single point, 4 runs (169 atoms): 777 to 958 s each on 16 vCPUs (Intel Xeon)."]}